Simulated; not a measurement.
{"formula": "Y12Co6Sn", "space_group": "Im-3", "property": "magnetocrystalline anisotropy and orbital moments", "method": {"name": "r²SCAN with spin–orbit coupling, by second variation with a local stand-in for r²SCAN's exchange–correlation kernel in the spins' response", "program": "dft", "known_error": "We haven't tested its orbital moments against measurements."}, "notes": ["Orbital moments are means over a site's atoms, within atomic spheres, in second variation, and positive where parallel to the atom's spin.", "The finest k-mesh has 125 points, with 246 empty bands and a smearing of 0.1 eV.", "The remaining notes are on the crystal's structure and ground state.", "r²SCAN puts the magnetic metals Cr, Fe and Co too low in energy beside many of their compounds, so one that has been made can seem unstable, most of all where that element is among its competing phases.", "r²SCAN can give a metal moments that are too large, or that the real one lacks, and can choose the wrong order."], "structure": {"cell": {"a": 9.727}, "sites": [["Y", "24g", 0, 0.1931, 0.3024], ["Co", "12e", 0.1108, 0, 0.5], ["Sn", "2a", 0, 0, 0]], "relaxed_in": "r²SCAN", "starting_structure": "a calculated one from the Alexandria database"}, "values": {"anisotropy_constant_MJ_per_m3": null, "orbital_moments_μB": {"spins along a": {"Y": -0.004, "Co": 0.044}}}, "ground_state": {"method": "r²SCAN", "program": "dft", "energy_above_hull_meV_per_atom": 13, "magnetic_order": "ferrimagnetic"}, "notes_on_the_results": {"notes": ["Spin–orbit coupling is added to the collinear state by second variation. In r²SCAN the spin moments within atomic spheres are Y −0.13, Co 0.97 μB.", "The crystal and its order are cubic, so to second order in the coupling no direction is favoured. The fourth-order constant that is left isn't calculated. In a metal it is usually some hundredths of a MJ/m³, but can be much more where an atom has a large orbital moment."]}, "run_times": {"this_property": ["r²SCAN single point with force-theorem magnetic anisotropy (19 atoms, 5×5×5 k-mesh, spin-polarised): 2.7 min on 16 vCPUs (Intel Xeon)."]}}